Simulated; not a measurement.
{"formula": "Pb2HoAl3O8", "space_group": "Pn-3m", "property": "pair of antisites", "of": {"defect": "two of Al, Ho and Pb on each other's sites", "charge": 0}, "method": {"name": "r²SCAN supercell, relaxed in a fixed cell", "program": "our DFT code", "known_error": "It wasn't checked against measurement; in our tests larger cells changed it by up to 0.52 eV, and may change it by more where the two atoms aren't neighbours or leave their sites."}, "notes": ["Only the neutral defect was calculated, though in a crystal with a gap a charged one may cost less.", "The values leave out spin–orbit coupling.", "The remaining notes are on the crystal's structure and ground state.", "Ho is calculated as trivalent, with its 4f electrons held in the core, so their moment and levels are left out. Its PAW file is pslibrary's, regenerated with an added f projector that was set by agreement with VASP.", "The gap in r²SCAN is usually too narrow, but the 4f levels that are left out, above all Pr's and Tb's, can really lie inside a wide gap, and make the real one narrower still.", "With spin–orbit coupling a gap in r²SCAN is usually too narrow, so it needn't be nearer the real one than the gap without.", "The ground state's values with spin–orbit coupling are our DFT code's without it, plus the changes that VASP finds in r²SCAN, since our DFT code can't add it with our PAW files that hold 4f electrons in the core."], "caution": "The crystal's structure or ground state is in some doubt; see the notes after the results.", "structure": {"origin_choice": 2, "cell": {"a": 9.429}, "sites": [["Pb", "8e", 0.3841, 0.3841, 0.3841], ["Ho", "4b", 0, 0, 0], ["Al", "12f", 0.5, 0.25, 0.75], ["O", "8e", 0.1375, 0.1375, 0.1375], ["O", "24k", 0.0908, 0.0908, 0.7654]], "relaxed_in": "r²SCAN", "starting_structure": "a measured one from the Crystallography Open Database"}, "values": {"energy_to_exchange_two_nearby_atoms_eV": null}, "ground_state": {"method": "r²SCAN", "program": "our DFT code", "energy_above_hull_meV_per_atom": 43, "magnetic_order_without_4f_moments": "none"}, "notes_on_the_results": {"notes": ["Its energy isn't settled. Of the 61 atoms over 5.0 Å away, it moves 3 by more than the 0.5 Å that is allowed. The largest such move is O's 0.99 Å, so the supercell may be too small for it, or the crystal unstable. The crystal itself has a lower form, into which the defect lets it relax. With both atoms back on their own sites, the supercell of 112 atoms relaxes to 9 meV per atom under the crystal, or 1.03 eV in all. There O has moved furthest, by 0.94 Å, and to within 0.1 Å the space group is Cm. In a supercell of 112 atoms that repeats every 13.3 Å, the calculation gave 1.19 eV for the exchange of Ho–Pb (3.94 Å). The swap is set against the supercell relaxed without it, which lies 1.03 eV under the undistorted crystal. A lone swap's energy in this crystal may be very different, so nothing here counts as a value. A learned potential (PET-OMat) finds the crystal itself ready to distort, as DFT does, so DFT started from the undistorted crystal. Other minima weren't looked for, and one may be lower.", "The remaining notes are on the crystal's structure and ground state.", "The ground state's band edges weren't searched for again with spin–orbit coupling, so its gap with that may be too wide."]}, "run_times": {"this_property": ["The learned potential PET-OMat, relaxations of a supercell with an antisite pair (112 atoms, 3 defect positions): 1.9 min on 16 vCPUs (Intel Xeon).", "Our DFT code, r²SCAN relaxation in a fixed cell, 4 runs (112 atoms, 4 k-points): from 37 s (9 steps) to 2.2 min (25 steps) on 16 vCPUs (AMD EPYC), summing to 5.0 min.", "Our DFT code, r²SCAN single point, 8 runs (112 atoms): from 24 s to 40 s (both of those: 4 k-points, spin-polarised) on 16 vCPUs (AMD EPYC), summing to 4.1 min.", "Our DFT code, r²SCAN single point, 2 runs (56 atoms): 14 s (2×2×2 k-mesh) and 19 s (16 k-points) on 4 vCPUs (AMD EPYC).", "Together these used 3.0 vCPU-hours.", "Its runs, timed or not, include those on the perfect crystal."]}}